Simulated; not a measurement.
{"formula": "Sr3Ti2O7", "space_group": "I4/mmm", "property": "point defect", "of": {"defect": "interstitial Ti"}, "method": {"name": "r²SCAN supercell at one k-point, searched from several starting structures in PBEsol, relaxed in VASP, given its energies by single points in our DFT code, corrected for its size, and set against HSE06's band edges, with VASP's changes of energy in a larger supercell of 240 atoms", "program": "VASP 6.6.1 for the supercells' structures, with our DFT code for their energies, our DFT code for the band edges and the permittivity, our DFT code for the search for higher spins, and pydefect 0.10.1 for the correction", "known_error": "This sort of defect wasn't checked systematically, but donors' levels deeper than 0.1 eV were 0.4 eV from measured ones on average, and anion vacancies' 0.6 eV; formation energies were 0.5 eV off for Schottky and Frenkel pairs, nearly all in halides, and a like calculation of neutral oxygen vacancies was 0.8 eV off; those tests had no larger supercell. All those tests but the oxygen vacancies' had VASP's energies for the supercells, and not our DFT code's. For those energies the cells weren't relaxed again in our DFT code, which would usually change the energies only slightly."}, "notes": ["Charges from +4 to +2 were calculated, in a supercell of 108 atoms whose images lie 11.7 Å apart. There, at one mean-value k-point, away from Γ, VASP relaxed 19 defect structures with PBEsol, and then, with r²SCAN, the best at each charge that the defect held. A relaxation stops, often at its first step in the second functional, once it is predicted to gain under 4 meV more in the first or 8 meV in the second, and that gain is counted. One that runs out of steps may have up to 50 meV left. The size correction (after Kumagai and Oba) uses a static permittivity of 28 to 183 by axis.", "The remaining notes are on the crystal's structure and ground state.", "The gap in r²SCAN is typically 20 to 30% too narrow, by our tests."], "caution": "Some of these results are doubtful; see the notes after them.", "values": {"host_band_gap_eV": 3.44, "stable_charges": [4, 3, 2, 1, 0], "further_charges_may_be_stable": true, "transition_levels": [{"charges": "+4/+3", "above_valence_band_eV": 3.42, "below_conduction_band_eV": 0.02, "kind": "shallow donor"}, {"charges": "+3/+2", "above_valence_band_eV": 3.43, "below_conduction_band_eV": 0.01, "kind": "shallow donor"}, {"charges": "+2/+1", "above_valence_band_eV": 3.43, "below_conduction_band_eV": 0.0, "kind": "shallow donor"}, {"charges": "+1/0", "above_valence_band_eV": 3.44, "below_conduction_band_eV": 0.0, "kind": "shallow donor"}], "formation_energy_with_fermi_level_at_valence_band_top_eV": {"+4": -10.78, "+3": -7.36, "+2": -3.93, "+1": -0.49, "0": 2.94}, "formation_energy_with_fermi_level_in_mid_gap_eV": -3.9, "growth_for_these_energies": {"favours_the_defect": "most", "chemical_potentials_from_elements_at_0_K_eV": {"Ti": -0.22}, "in_equilibrium_with": ["solid Sr₂TiO₄ from the Materials Project", "solid Ti₂O from the Materials Project"]}, "opposite_growth": {"chemical_potentials_from_elements_at_0_K_eV": {"Ti": -9.01}, "in_equilibrium_with": ["O₂ gas at 1000 K and 1 bar", "solid Sr₂TiO₄ from the Materials Project"], "adds_to_formation_energy_eV": 8.79}}, "structure": {"cell": {"a": 3.902, "c": 20.343}, "sites": [["Sr", "2a", 0, 0, 0], ["Sr", "4e", 0, 0, 0.1843], ["Ti", "4e", 0, 0, 0.4024], ["O", "2b", 0, 0, 0.5], ["O", "4e", 0, 0, 0.3064], ["O", "8g", 0, 0.5, 0.0961]], "relaxed_in": "r²SCAN", "starting_structure": "a measured one from the Crystallography Open Database"}, "ground_state": {"method": "r²SCAN", "program": "our DFT code", "energy_above_hull_meV_per_atom": 0, "magnetic_order": "none"}, "notes_on_the_results": {"notes": ["Aligned by the mean electrostatic potential, HSE06's valence-band top lies 0.71 eV below r²SCAN's, and its conduction-band bottom 0.41 eV above r²SCAN's, whose gap is 2.33 eV with the supercell's settings. Unless it is said below, a deep level stays put while those edges move, so its depth changes by that edge's shift.", "The formation energies and levels are from single points in our DFT code with r²SCAN, at the same k-point, on the structures that VASP relaxed: the perfect cell's and the defect's at charges of +4, +3 and +2. The elements' energies are our DFT code's too, as the chemical potentials are. The structures, the spins, the orbitals that decide which states count, the band masses and the changes in the larger supercell are VASP's. So are r²SCAN's own gap and band edges above.", "With r²SCAN, VASP also relaxed the states that are stable or nearly so in a larger supercell, of 240 atoms whose images lie 15.3 Å apart, and corrected them likewise. That changed their energies by +0.04 eV at +4. The results include those changes, while the structures and any other state's energy are the first cell's. Counting from the valence-band top, the first cell alone gave (+4/+3) shallow, about 0.016 eV from the conduction-band bottom by a hydrogen-like model; (+3/+2) shallow, under 0.01 eV from the conduction-band bottom by a hydrogen-like model; (+2/+1) shallow, under 0.01 eV from the conduction-band bottom by a hydrogen-like model; (+1/0) shallow, under 0.01 eV from the conduction-band bottom by a hydrogen-like model.", "The level (+4/+3) is shallow: no deeper state of its electron was found by a search that began in PBEsol, and a hydrogen-like model with a calculated band mass of 0.66 free-electron masses binds it by roughly 0.016 eV. The level (+3/+2) is shallow: no deeper state of its electron was found by a search that began in PBEsol, and a hydrogen-like model with a calculated band mass of 0.66 free-electron masses binds it by under 0.01 eV. The level (+2/+1) is shallow: no supercell had that charge, and a hydrogen-like model with a calculated band mass of 0.66 free-electron masses binds it by under 0.01 eV. The level (+1/0) is shallow: no supercell had that charge, and a hydrogen-like model with a calculated band mass of 0.66 free-electron masses binds it by under 0.01 eV.", "At a charge of +4, it has 5 O at 1.83 to 2.19 Å.", "From its element at 0 K, whatever else that would form, it costs 0.22 eV less.", "Where a closed shell's last filled and first empty orbitals lay close in energy and were at least partly localised, our DFT code relaxed it in r²SCAN both without spin and as a triplet, in the first supercell. For the charge of +2, where they lay 0.03 eV apart, the triplet puts an electron into the conduction band, and so isn't counted as a state of the defect; its total energy is 0.42 eV lower than the closed shell's. With the true, wider gap the defect might hold such a triplet, so the spin at +2 is unsure in r²SCAN. The spins' order may differ in the larger supercell, where they weren't compared. No state with opposed spins and no net moment was sought.", "Where Ti has a partly filled d or f shell, its levels are less sure, since r²SCAN misplaces such a shell. No run was made at a charge of +1 and 0, so a deeper state there isn't ruled out. No run was made at a negative charge, since the search stops where PBEsol shows no level of the defect's own for more electrons, so such a state isn't ruled out.", "O₂ is taken as no richer than at 1000 K and 1 bar, and all else is at 0 K. With the Fermi level less than 2.69 eV above the valence-band top its energy is below zero, so it would form until it had pushed the Fermi level back.", "Each charge's spin was chosen at a k-point that splits degenerate levels, and in PBEsol unless another came close there or a triplet was run as above, so a higher one may be the true one. Only its likeliest places were calculated, so a lower one may have been missed. Only the nearest neighbours are listed, so longer bonds may be left out. In such a compound of Ti, HSE06's gap may be too wide as well as too narrow, and the levels' depths err with it. The edges' error also passes into the formation energies of charged states, and of those with a shallow or localised carrier."]}, "run_times": {"this_property": ["Our DFT code, r²SCAN single point, 5 runs: from 7 s (12 atoms, 64 k-points) to 1.9 min (109 atoms, 1 k-point, spin-polarised, charged cell) on 4 vCPUs, summing to 5.2 min.", "Our DFT code, HSE06 single point with band energies (12 atoms, 64 k-points, bands at 4 k-points): 12 min on 16 vCPUs (AMD EPYC).", "Our DFT code, r²SCAN single point with band energies (12 atoms, 144 k-points, bands at 4 k-points): 9 s on 4 vCPUs (AMD EPYC).", "Our DFT code, r²SCAN DFPT Γ-point phonons, permittivity and Born charges with their ground state (12 atoms, 100 k-points, further k-points of its own for the field's response): 16 s on 16 vCPUs (AMD EPYC).", "pydefect, finite-size charge corrections, 25 runs: 2 to 5 s each on 4 vCPUs, summing to 73 s.", "Our DFT code, r²SCAN relaxation of a supercell's atoms, to compare its spins, 2 runs (109 atoms, 1 k-point): 86 s (2 steps) and 3.3 min (spin-polarised, 3 steps) on 4 vCPUs (Intel Xeon).", "Its runs, timed or not, include those on the perfect crystal, and any on an element, but not those behind its hull of competing phases."]}}